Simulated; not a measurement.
{"formula": "ScSe", "space_group": "Fm-3m", "property": "relaxed structure and formation energy", "method": {"name": "r²SCAN", "program": "dft", "known_error": "On compounds other than oxides and halides in our tests, it missed measured formation enthalpies by 0.06 eV per atom and volumes by 1.6% on average. Its competing phases and elements may have used any of our builds. Put on one zero, their energies agreed within 0.13 meV per atom in nine of ten, but about one magnetic run in fifty ended in another state."}, "notes": ["A learned potential took the relaxation's first steps, and DFT finished it. No distortion of lower symmetry was looked for, except any that an order of spins or orbitals brings, so the crystal may be unstable against one.", "The hull is built from a list of measured and predicted phases of these elements, in the same method. Most of those were relaxed by a learned potential and then loosely by DFT, which in a few left the potential's cell as it was.", "In our tests the cohesive energies of 22 transition metals missed by 0.4 eV per atom on average, and a compound carries its elements' errors in proportion.", "The states at the Fermi level are averaged over about 0.1 eV.", "The formation energy is relative to hcp Sc (ferromagnetic in r²SCAN, unlike the real metal; the moments lower that metal by about 40 meV per Sc atom) and trigonal Se.", "A real form can lie above another if it is made at high pressure or temperature. DFT can also misrank two forms, as r²SCAN puts rutile above anatase, and hcp Co above bcc."], "caution": "Some of these results are doubtful; see the notes after them.", "structure": {"cell": {"a": 5.46}, "sites": [["Sc", "4a", 0, 0, 0], ["Se", "4b", 0.5, 0.5, 0.5]], "relaxed_in": "r²SCAN", "before_relaxation": {"source": "a measured one from the Crystallography Open Database", "space_group": "Fm-3m", "cell": {"a": 5.437}, "sites": [["Sc", "4a", 0, 0, 0], ["Se", "4b", 0.5, 0.5, 0.5]]}}, "values": {"formation_energy_eV_per_atom": -1.802, "energy_above_hull_meV_per_atom": 33, "cohesive_energy_eV_per_atom": 5.08, "band_gap_eV": 0.0, "states_at_fermi_level_per_eV_per_atom": 0.6, "unenhanced_sommerfeld_coefficient_mJ_per_K2_per_mol_of_atoms": 1.41, "density_g_per_cm3": 5.06, "volume_Å3_per_atom": 20.35, "magnetic_order": "none", "dimensions_of_bonding": 3, "is_polar": false, "nearest_neighbours_Å": {"Sc–Se": 2.73}, "neighbours": {"Sc": "6 Se at 2.73 Å [ScSe₆ octahedron]", "Se": "6 Sc at 2.73 Å"}, "shortest_distances_of_other_pairs_Å": {"Sc–Sc": 3.86}, "lowest_mixture_of_other_formulas": [{"formula": "Sc5Se6", "space_group": "C2/m", "share_of_atoms": 0.688, "formation_energy_eV_per_atom": -1.941, "structure_is_from": "Alexandria"}, {"formula": "Sc3Se2", "space_group": "Pnma", "share_of_atoms": 0.312, "formation_energy_eV_per_atom": -1.449, "structure_is_from": "Alexandria"}], "energy_above_that_mixture_meV_per_atom": -15}, "measured": ["Measured at an unlisted temperature: a = 5.437 Å (Bulletin de la Societe Chimique de France, page 1740, 1974; COD 1537916). The relaxed volume is 1.3% larger.", "Measured: volume 20.09 Å³/atom (diffraction)."], "notes_on_the_results": {"notes": ["Through its 6 Se, Sc shares edges with 12 Sc, and corners with 6 Sc (Sc–Se–Sc 180°).", "The crystal lies 33 meV per atom above another structure of this formula, one built by analogy with a form of ScTe, in space group P6_3/mmc. That structure has a formation energy of −1.836 eV per atom and 20.4 Å³ per atom, and is listed with 8 atoms in its primitive cell. On its own mesh of k-points, that structure's gap is zero in r²SCAN.", "The relaxed crystal is itself among the listed phases, one from the Materials Project, and the Materials Project or the COD lists a sample in its space group.", "No lower state came from starting with parallel or opposed spins."]}, "run_times": {"relaxation_and_ground_state": ["r²SCAN single point, 8 runs: from 3 s (2 atoms, 6×6×6 k-mesh, spin-polarised) to 6 s (4 atoms, 864 k-points, spin-polarised, light settings) on 4 vCPUs (AMD EPYC), summing to 36 s.", "r²SCAN relaxation, 2 runs (2 atoms): 5 s (13×13×13 k-mesh, 4 steps) and 6 s (17×17×17 k-mesh, 2 steps) on 4 vCPUs (AMD EPYC).", "r²SCAN single point with band energies (2 atoms, 10×10×10 k-mesh, bands at 177 k-points): 4 s on 4 vCPUs (AMD EPYC).", "Together these used 3.4 vCPU-minutes."]}}